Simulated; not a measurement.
{"formula": "Cu2MnIn", "space_group": "Fm-3m", "property": "magnetocrystalline anisotropy and orbital moments", "method": {"name": "r²SCAN with spin–orbit coupling, by second variation with a local stand-in for r²SCAN's exchange–correlation kernel in the spins' response", "program": "dft", "known_error": "We haven't tested its orbital moments against measurements."}, "notes": ["Orbital moments are means over a site's atoms, within atomic spheres, in second variation, and positive where parallel to the atom's spin.", "The finest k-mesh has 729 points, with 45 empty bands and a smearing of 0.1 eV.", "The remaining notes are on the crystal's structure and ground state.", "r²SCAN can give a metal moments that are too large, or that the real one lacks, and can choose the wrong order."], "structure": {"cell": {"a": 6.171}, "sites": [["Cu", "8c", 0.25, 0.25, 0.25], ["Mn", "4a", 0, 0, 0], ["In", "4b", 0.5, 0.5, 0.5]], "relaxed_in": "r²SCAN", "starting_structure": "a calculated one from the Alexandria database"}, "values": {"anisotropy_constant_MJ_per_m3": null, "spin_magnetisation_T": 0.8, "orbital_moments_μB": {"spins along a": {"Cu": 0.004, "Mn": 0.005}}}, "measured": ["Measured: saturation magnetisation 0.77 T (low temperature, T to 0 K).", "Measured: saturation magnetisation 0.77 T (0 K)."], "ground_state": {"method": "r²SCAN", "program": "dft", "energy_above_hull_meV_per_atom": 25, "magnetic_order": "ferromagnetic"}, "notes_on_the_results": {"notes": ["Spin–orbit coupling is added to the collinear state by second variation. In r²SCAN the spin moments within atomic spheres are Mn 3.97, In −0.04 μB.", "The crystal and its order are cubic, so to second order in the coupling no direction is favoured. The fourth-order constant that is left isn't calculated. In a metal it is usually some hundredths of a MJ/m³, but can be much more where an atom has a large orbital moment.", "The remaining notes are on the crystal's structure and ground state.", "The crystal's relaxation began in space group I4/mmm with 4 atoms in the primitive cell, and ended within 0.03 Å of the higher symmetry of space group Fm-3m."]}, "run_times": {"this_property": ["r²SCAN single point with force-theorem magnetic anisotropy (4 atoms, 9×9×9 k-mesh, spin-polarised): 35 s on 4 vCPUs (Intel Xeon)."]}}